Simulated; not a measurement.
{"fragment": "PF3", "formula": "PF3", "face": "Rh(100)", "about": "Part of a network of reactions for the thermal atomic layer deposition of Rh on itself. The slab was cut from the crystal at rev-vdW-DF2's lattice (a = 3.811 Å), and is 7.6 Å thick, with its lowest 60% of atoms held. In rev-vdW-DF2 its surface energy is 14% above that of the lowest face that was tried, (111). In rev-vdW-DF2's tests of this slab with Cl, CO and an adatom, a finer k-mesh than the energies' moved an energy of adsorption by up to 0.01 eV (0.6%), a wider cell (where the site was the same) by 0.007 eV (0.4%), and more held layers by 0.02 eV (1.1%), where the percentages are of those energies' mean size.", "method": "Plane-wave PAW DFT. rev-vdW-DF2 made the structures and vibrations, from starts that learned potentials proposed, and r²SCAN+rVV10, optB88-vdW and RPBE are single points on those structures. optB88-vdW is close kin to rev-vdW-DF2, so their agreement shows little, and RPBE has no dispersion, so it binds large fragments too weakly. A star marks what is adsorbed. Each fragment is alone in its cell on a clean face, where a film that grows is crowded and rough. Energies are electronic, with no zero-point energy unless they say so. The slab is Rh80, with its lowest 48 atoms held, in a cell of 1.16 nm² by 25 Å, with a dipole correction. Its k-mesh is 2×2 shifted for structures and 3×3 for energies, which are extrapolated from a Gaussian smearing of 0.2 eV. Each energy had a search for lower electronic states. rev-vdW-DF2's also tested for a magnet, and the other methods have spin only where it found one. Free molecules and solids were relaxed in rev-vdW-DF2 too, in cells and meshes of their own, and each method has one cutoff for them and the slab. Atoms count as bonded within 1.22 times the sum of their covalent radii plus 0.1 Å, and hollows of different stacking aren't told apart. Wavenumbers are with the slab held still, so by the reduced mass the stretch of a bond to one of its atoms is too low, by up to about half where that atom is much the lighter.", "search": "The learned potential PET-MAD relaxed 112 starts, which were made by docking it at random sites. It then tried 64 changes to the lowest. Another learned potential relaxed 144 more starts. DFT relaxed 5 of the proposed structures.", "known_errors": ["Against 9 binding energies of H, O and small molecules on Ru, Rh and Ir, derived from measurements, the mean absolute error was 0.33 eV (29% of the mean size) in rev-vdW-DF2, 0.49 (43%) in r²SCAN+rVV10, 0.33 (29%) in optB88-vdW and 0.29 (25%) in RPBE. In rev-vdW-DF2, all of them were too strong. RPBE's error is mostly that of NH₃ and two alkanes, which it binds too weakly or not at all. In rev-vdW-DF2, 7 differences between them of over 0.2 eV (0.61 on average) were 25% off, and 100% had the right sign. So rev-vdW-DF2 missed our pass mark (0.2 eV and 25%, with differences under 50% off and 85% right in sign). Trends between faces are barely tested. No measured case had a halogen, a precursor or a large ligand, or was on Mo or a compound.", "A random 75 early fragments were searched again, about three times as hard and from another seed. In rev-vdW-DF2 that found a state over 0.1 eV lower (3% of a mean formation energy) in 6 of them, by at most 0.8 eV. The larger ones among them had had about 50 to 65 starts on PET-MAD, where later ones have 112."], "first_starts_that_became_something_else_on_PET-MAD": {"PF2* + F*": 15}, "adsorption_energy_eV": {"reaction": "PF3(g) → PF3*", "rev-vdW-DF2": -1.85, "r²SCAN+rVV10": -2.31, "optB88-vdW": -1.85, "RPBE": -1.27, "range": "1.04 eV, 57% of their mean size (0.46 eV without RPBE)", "signs": "agree"}, "formation_energy_eV": {"reaction": "3 HF(g) + PH3(g) → PF3* + 3 H2(g)", "rev-vdW-DF2": -3.25, "r²SCAN+rVV10": -3.71, "optB88-vdW": -3.39, "RPBE": -2.28, "range": "1.43 eV, 45% of their mean size (0.46 eV without RPBE)", "signs": "agree"}, "desorption": {"about": "Whole, by detailed balance with an ideal gas, assuming that every collision sticks with no barrier, on 15 sites a nm². It may react sooner. The adsorbate's atoms vibrate harmonically on a rigid slab, with imaginary modes and those under 50 cm⁻¹ raised to that, which understates the entropy of what is loosely bound.", "°C": [200, 300, 400], "rev-vdW-DF2_zero_point_change_on_adsorbing_eV": 0.05, "free_energy_of_adsorption_at_10_Pa_eV": {"rev-vdW-DF2": [-0.58, -0.34, -0.09], "r²SCAN+rVV10": [-1.04, -0.8, -0.55], "optB88-vdW": [-0.59, -0.34, -0.1], "RPBE": [0.0, 0.25, 0.49]}, "log10_rate_constant_per_s": {"rev-vdW-DF2": [-2.3, 0.9, 3.2], "r²SCAN+rVV10": [-7.2, -3.1, -0.3], "optB88-vdW": [-2.3, 0.9, 3.1], "RPBE": [3.9, 6.1, 7.5], "range": [11.1, 9.2, 7.8], "range_without_RPBE": [4.9, 4.0, 3.5]}}, "in_rev-vdW-DF2": {"bonded": "P to 1 Rh", "bonds_to_the_slab_Å": {"P2–Rh(s)": [2.14]}, "own_bonds_Å": {"F1–P2": 1.58, "P2–F3": 1.58, "P2–F4": 1.58}, "bader_charge_e": 0.04, "bader_charges_e": {"F1": -0.8, "P2": 2.44, "F3": -0.8, "F4": -0.8}, "work_function_eV": {"clean": 5.37, "with_it": 5.51}, "d_band_centre_of_the_bonded_atoms_when_clean_eV": -1.7, "largest_move_of_a_slab_atom_Å": 0.14, "wavenumbers_cm-1": "14 25 28 171 171 204 341 343 491 809 813 813", "structure_Å": "F1 0.00 0.00 3.12; P2 -1.33 0.19 2.28; F3 -2.19 -0.91 3.02; F4 -1.89 1.44 3.06; Rh(s) -1.20 0.23 0.14"}, "run_times": ["a search for a fragment's poses with the learned potential PET-MAD (84 atoms): 494 s on 16 vCPUs (AMD EPYC).", "relaxations with a learned potential, and not DFT (84 atoms): 23 s on one shared H100.", "rev-vdW-DF2 relaxation of a slab, 6 runs (80 to 84 atoms): 67 to 224 s each on 16 vCPUs (AMD EPYC, Intel Xeon).", "rev-vdW-DF2 single point on a slab, with a search for lower electronic states, 3 runs (80 to 84 atoms): 36 to 551 s each on 16 vCPUs (AMD EPYC, Intel Xeon).", "r²SCAN+rVV10 single point on a slab, with a search for lower electronic states, 2 runs (80 to 84 atoms): 157 to 512 s each on 16 vCPUs (AMD EPYC, Intel Xeon).", "optB88-vdW single point on a slab, with a search for lower electronic states, 2 runs (80 to 84 atoms): 129 to 173 s each on 16 vCPUs (Intel Xeon).", "RPBE single point on a slab, with a search for lower electronic states, 2 runs (80 to 84 atoms): 56 to 153 s each on 16 vCPUs (AMD EPYC, Intel Xeon).", "rev-vdW-DF2 force constants of an adsorbate by finite differences in the DFT code (84 atoms): 1,010 s on 16 vCPUs (Intel Xeon)."]}